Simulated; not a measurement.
{"formula": "InSnF7", "space_group": "P2_1/c", "property": "relaxed structure and formation energy", "method": {"name": "r²SCAN", "program": "dft", "known_error": "On oxides and halides in our tests, it missed measured formation enthalpies by 0.07 eV per atom and volumes by 1% on average. Its competing phases and elements may have used any of our builds. Put on one zero, their energies agreed within 0.13 meV per atom in nine of ten, but about one magnetic run in fifty ended in another state."}, "notes": ["A learned potential took the relaxation's first steps, and DFT finished it. No distortion of lower symmetry was looked for, except any that an order of spins or orbitals brings, so the crystal may be unstable against one.", "The values with spin–orbit coupling rest on a further run, with no atom moved. All the others leave it out.", "The hull is built from a list of measured and predicted phases of these elements, in the same method. Most of those were relaxed by a learned potential and then loosely by DFT, which in a few left the potential's cell as it was.", "A label such as F1 counts that element's sites, in the structure's order.", "Our list of phases has no other structure of this formula, so none was compared.", "The gap of a halide in r²SCAN is typically 25 to 35% too narrow, by our tests."], "values": {"formation_energy_eV_per_atom": -2.737, "energy_above_hull_meV_per_atom": 0, "cohesive_energy_eV_per_atom": 4.05, "band_gap_eV": 4.29, "gap_is_direct": true, "least_direct_gap_eV": 4.29, "density_g_per_cm3": 5.07, "volume_Å3_per_atom": 13.33, "magnetic_order": "none", "formation_energy_with_spin_orbit_eV_per_atom": -2.733, "band_gap_with_spin_orbit_eV": 4.29, "least_direct_gap_with_spin_orbit_eV": 4.29, "dimensions_of_bonding": 3, "is_polar": false, "nearest_neighbours_Å": {"Sn–F": 1.96, "In–F": 2.09}, "neighbours": {"In": "8 F at 2.09 to 2.30 Å", "Sn": "6 F (3 at 1.96, 1 at 1.97 and 2 at 1.98 Å) [SnF₆ octahedron, angles 85 to 94°]", "F1, F3, F4, F5, F6 and F7": "1 Sn at 1.96 to 1.98 Å and 1 In at 2.12 to 2.30 Å (Sn–F–In 135 to 171°)", "F2": "2 In at 2.09 and 2.13 Å (147° apart)"}, "shortest_distances_of_other_pairs_Å": {"In–Sn": 3.92}, "lowest_mixture_of_other_formulas": [{"formula": "SnF4", "space_group": "I4/mmm", "share_of_atoms": 0.556, "formation_energy_eV_per_atom": -2.623, "structure_is_from": "the Materials Project"}, {"formula": "InF3", "space_group": "R-3c", "share_of_atoms": 0.444, "formation_energy_eV_per_atom": -2.804, "structure_is_from": "the Materials Project"}], "energy_above_that_mixture_meV_per_atom": -34}, "structure": {"cell": {"a": 8.558, "b": 5.397, "c": 11.665, "beta": 117}, "sites": [["In", "4e", 0.1848, 0.2394, 0.2654], ["Sn", "4e", 0.2699, 0.738, 0.043], ["F", "4e", 0.0136, 0.7449, 0.9478], ["F", "4e", 0.0337, 0.5909, 0.7325], ["F", "4e", 0.26, 0.5368, 0.182], ["F", "4e", 0.2632, 0.0775, 0.4539], ["F", "4e", 0.2796, 0.0262, 0.1497], ["F", "4e", 0.2933, 0.5543, 0.4141], ["F", "4e", 0.4737, 0.2086, 0.3647]], "relaxed_in": "r²SCAN", "before_relaxation": {"source": "a guess, made by putting other elements into another crystal's structure, and relaxing or resizing it with learned potentials", "space_group": "P2_1/c", "cell": {"a": 8.571, "b": 5.431, "c": 11.67, "beta": 116.89}, "sites": [["In", "4e", 0.1845, 0.2413, 0.2659], ["Sn", "4e", 0.2699, 0.7417, 0.0438], ["F", "4e", 0.0142, 0.7443, 0.9474], ["F", "4e", 0.0345, 0.5905, 0.7331], ["F", "4e", 0.2561, 0.5391, 0.1807], ["F", "4e", 0.2722, 0.0667, 0.4531], ["F", "4e", 0.2775, 0.0279, 0.1506], ["F", "4e", 0.2914, 0.5449, 0.4158], ["F", "4e", 0.4742, 0.221, 0.3601]]}}, "notes_on_the_results": {"notes": ["Through its 8 F, In shares corners with 2 In and 6 Sn. Through its 6 F, Sn shares corners with 6 In.", "The formation energy is relative to tetragonal In, grey Sn and F₂ molecules.", "The relaxed crystal is itself among the listed phases, one built by analogy with a form of SmSnF₇.", "No moments survive from a start with parallel spins.", "The band gap is direct, at Γ."]}, "run_times": {"relaxation_and_ground_state": ["The learned potential PET-MAD, first guess at the structure, which DFT may not use (36 atoms): 20 s on 4 vCPUs (AMD EPYC).", "r²SCAN single point, 2 runs (36 atoms): 13 s (24 k-points, spin-polarised) and 19 s (96 k-points) on 16 vCPUs (AMD EPYC).", "r²SCAN single point (36 atoms, 12 k-points): 13 s on 4 vCPUs (AMD EPYC).", "r²SCAN relaxation (36 atoms, 24 k-points, 5 steps): 15 s on 16 vCPUs (AMD EPYC).", "r²SCAN single point with band energies, 2 runs (36 atoms, 24 k-points): 11 s (bands at 25 k-points) and 15 s (bands at 57 k-points) on 16 vCPUs (AMD EPYC).", "r²SCAN+SOC single point with band energies (36 atoms, 12 k-points, bands at 12 k-points): 24 s on 16 vCPUs (AMD EPYC).", "Together these used 28 vCPU-minutes."]}}